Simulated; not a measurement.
{"reaction": "InCp + NH3 → In(NH2) + CpH", "what": "Exchange of Cp in (cyclopentadienyl)indium with NH3, in the gas", "ligands": {"Cp": "cyclopentadienyl", "NH2": "amido"}, "about": "Each species is calculated as one uncharged molecule in vacuum, in its lowest form found, whatever its form in a real solid, liquid or vapour. Molecules are chosen to fill series, and some have never been made.", "series": ["Exchange of Cp in InCp with a co-reactant, in the gas"], "method": {"program": "The DFT code, in Gaussian basis sets, with all electrons and scalar relativity (X2C).", "structures": "Shapes, conformers and spins were searched with the learned potential OrbMol-v2. The lowest few of each spin were then relaxed in PBE0-D3(BJ), which also gave the harmonic vibrations. That used x2c-TZVPPall on C and H, and the energies' basis on other atoms.", "energies": "Single points on those structures, each with a search for lower electronic states, in x2c-TZVPPall (quadruple zeta from K on) with added diffuse functions, and with no counterpoise correction. Open shells are unrestricted, and so is a singlet where that lowers it. Each species has the spin that is lowest in ωB97M-V, which is the main method. ωB97M(2) is a double hybrid.", "CCSD(T)": "On restricted Hartree–Fock orbitals, in x2c-TZVPPall, plus MP2's change on going to x2c-QZVPPall with added diffuse functions. Hf to Hg instead have cc-pwCVTZ-PP and cc-pwCVQZ-PP, with core potentials. The valence is correlated, with any shells just under it, and the rest is frozen. It isn't extrapolated to a complete basis.", "thermal_terms": "An ideal gas at 1 bar, of rigid rotors with PBE0-D3(BJ)'s unscaled harmonic vibrations. The entropy of modes under about 100 cm⁻¹ is damped by Grimme's formula. Only one conformer counts, so entropies and free energies of floppy molecules are rough. All the methods share these terms, and the spin–orbit shift.", "charges_and_bond_orders": "Intrinsic charges and spin populations come from the DFT code's own form of intrinsic atomic orbitals, and bond orders are Wiberg–Mayer indices in similar orbitals.", "spin_orbit_coupling": "Its shift is that of self-consistent two-component PBE0, in a triple-zeta basis with spin–orbit core potentials on heavy atoms. A light degenerate radical has its first-order lowering instead, and a free F, Cl or Br atom has its hydride's shift plus that lowering (an atom's from the DFT code's built-in PBE atom)."}, "check_against_measurements": "This reaction counts as unchecked, as the check had too few cases like it. On 30 measured exchange enthalpies (nearly all the mean, per ligand, of replacing all of a centre's halides, methyls or hydrides with HF or water), ωB97M-V is off by a mean of 5 kJ/mol (11%), and passes the marks that were set beforehand.", "check_of_the_search": "Of 139 random reactions that were searched again, with 2.5 times the effort and other random starts, 0 of 263 species and 2 of 32 saddles came out over 4 kJ/mol lower. The largest fall in a barrier was 41 kJ/mol (13%). The reaction enthalpies moved by a mean of 0.1 kJ/mol (0.04%). That leaves out 1 whose repeat hadn't ended.", "products_less_reactants": {"enthalpy_at_298_K_kJ_per_mol": {"ωB97M-V": 115.1, "PBE0-D3(BJ)": 119.3, "r²SCAN-D4": 120.4, "ωB97M(2)": 123.0, "CCSD(T)": 117.6}, "agreement": "The 5 values agree on its sign. They span 8 kJ/mol, or 7% of ωB97M-V's.", "its_parts_kJ_per_mol": {"ωB97M-V electronic energy": 121.2, "spin–orbit shift": -0.3, "PBE0-D3(BJ) zero-point energy": -4.8, "heating to 298 K": -1.0}, "PBE0-D3(BJ)_entropy_at_298_K_J_per_mol_K": 30, "ωB97M-V_Gibbs_energy_at_1_bar_kJ_per_mol": {"298 K": 106, "500 K": 100, "700 K": 93}, "D3(BJ)_dispersion's_part_of_PBE0's_value_kJ_per_mol": 1.7}, "barrier": {"path": "One step, in the reactant's spin, in which one molecule of the co-reactant binds to the centre, and passes a hydrogen to the leaving ligand's donor atom. No other mechanism was searched, and one may be faster. Any complex of the two reactants isn't calculated here. Where a Lewis acid meets a base such as NH3 or H2O, the barrier from their complex can be higher by 100 kJ/mol or more.", "search": "It's the lowest found in 16 tries with the learned potential OrbMol-v2, refined in PBE0-D3(BJ). Only the potential's own saddle, which lies close by, was followed downhill to both sides.", "check_against_measurements": "This kind of step is unchecked, as the check had no such case. A check on 9 measured activation energies (of β-hydride elimination from alkyls of B, Al and Ga, and of the decay of SiH4, Si2H6 and GeH4) missed its marks, as only 5 gave a saddle in PBE0. With ωB97M-V added for such saddles, 9 of the same cases give one, and ωB97M-V is off by a mean of 10 kJ/mol (6.3%), and most on Si2H6, whose saddle lies under its products. Its changes between like molecules are 83% off, and too few are clear for a verdict.", "notes": ["In enthalpy the saddle lies below the separate products, so parting those takes more than this barrier."], "from_the_separate_reactants_to_the_saddle_without_tunnelling": {"enthalpy_at_298_K_kJ_per_mol": {"ωB97M-V": 112.8, "PBE0-D3(BJ)": 95.8, "r²SCAN-D4": 92.6, "ωB97M(2)": 117.9, "CCSD(T)": 113.3}, "agreement": "The 5 values agree on its sign. They span 25 kJ/mol, or 22% of ωB97M-V's.", "its_parts_kJ_per_mol": {"ωB97M-V electronic energy": 123.4, "spin–orbit shift": -0.2, "PBE0-D3(BJ) zero-point energy": -6.6, "heating to 298 K": -3.9}, "PBE0-D3(BJ)_entropy_at_298_K_J_per_mol_K": -133, "ωB97M-V_Gibbs_energy_at_1_bar_kJ_per_mol": {"298 K": 153, "500 K": 181, "700 K": 209}, "D3(BJ)_dispersion's_part_of_PBE0's_value_kJ_per_mol": -15.1}, "saddle_in_PBE0-D3(BJ)": {"imaginary_wavenumber_cm⁻¹": 511, "breaking": [{"bond": "N–H", "length_Å": 1.584, "order": 0.26}, {"bond": "In–C", "length_Å": 3.612, "order": 0.03}], "forming": [{"bond": "C–H", "length_Å": 1.236, "order": 0.58}, {"bond": "In–N", "length_Å": 2.193, "order": 0.74}], "moving_hydrogen's_intrinsic_charge_e": 0.24, "centre's_intrinsic_charge_e": 0.41, "atoms_Å": "In 0.000 0.000 0.000; C -0.406 2.993 -1.981; C -1.535 2.109 -2.241; C -1.060 0.902 -2.667; C 0.379 1.001 -2.808; C 0.761 2.266 -2.465; H -0.492 4.068 -2.110; H -2.569 2.351 -2.039; H -1.650 0.026 -2.898; H 1.026 0.209 -3.160; H 1.772 2.648 -2.464; N -0.090 2.095 0.640; H -0.275 2.801 -0.767; H -0.869 2.342 1.243; H 0.745 2.457 1.091"}}, "rates": {"method": "Transition-state theory for this one path, with no tunnelling or recrossing, for a free precursor molecule in 100 Pa of the co-reactant. It's capped where the step or its reverse would outrun the collisions of hard spheres 5 Å across. Where the two bind by over about 90 kJ/mol, most of the precursor can be held as their complex, and reacts more slowly than this. It's the forward rate alone, in the high-pressure limit, so a small molecule at a reactor's pressure can be far slower, and a surface far faster. The rates aren't checked against measurements, and an error of 10 kJ/mol changes one 8-fold at 300 °C. The methods share their entropies, whose error can be tenfold too, and isn't in the spread.", "200 °C": {"log10_of_the_rate_per_s": {"ωB97M-V": -9.5, "PBE0-D3(BJ)": -7.7, "r²SCAN-D4": -7.3, "ωB97M(2)": -10.1, "CCSD(T)": -9.6}, "spread_across_methods_in_powers_of_ten": 2.8, "in_ωB97M-V": {"set_by": "the saddle", "ΔH_kJ_per_mol": 113, "log10_of_the_prefactor_of_exp(−ΔH/RT)_per_s": 3.0}}, "300 °C": {"log10_of_the_rate_per_s": {"ωB97M-V": -7.3, "PBE0-D3(BJ)": -5.8, "r²SCAN-D4": -5.5, "ωB97M(2)": -7.8, "CCSD(T)": -7.4}, "spread_across_methods_in_powers_of_ten": 2.3, "in_ωB97M-V": {"set_by": "the saddle", "ΔH_kJ_per_mol": 114, "log10_of_the_prefactor_of_exp(−ΔH/RT)_per_s": 3.1}}, "400 °C": {"log10_of_the_rate_per_s": {"ωB97M-V": -5.8, "PBE0-D3(BJ)": -4.4, "r²SCAN-D4": -4.2, "ωB97M(2)": -6.2, "CCSD(T)": -5.8}, "spread_across_methods_in_powers_of_ten": 2.0, "in_ωB97M-V": {"set_by": "the saddle", "ΔH_kJ_per_mol": 115, "log10_of_the_prefactor_of_exp(−ΔH/RT)_per_s": 3.2}}}, "species": [{"species": "InCp", "name": "(cyclopentadienyl)indium", "formula": "C5H5In", "spin": "singlet", "spins_tried": ["singlet", "triplet"], "starts_relaxed": {"by the learned potential": 30, "by DFT, until clearly higher": 2}, "in_PBE0-D3(BJ)": {"bonds_to_the_centre": [{"ligand": "Cp", "count": 1, "binds": "by 5 of its 5 possible donor atoms", "distances_Å": {"In–C": [2.616, 2.616, 2.617, 2.617, 2.617]}, "sum_of_those_bonds'_orders": 1.14, "ligand's_intrinsic_charge_e": -0.36}], "centre's_charge_e": {"intrinsic": 0.35, "Bader": 0.53}, "dipole_moment_D": 0.94, "highest_filled_level_eV": -6.61, "orbital_gap_eV": 5.97, "zero_point_energy_kJ_per_mol": 217.6, "entropy_at_298_K_J_per_mol_K": 312, "strongest_harmonic_infrared_bands_[cm⁻¹,km/mol]": [[197, 11], [230, 40], [795, 212], [1035, 26], [1476, 10]], "atoms_Å": "In 0.000 0.000 0.000; C -0.103 2.133 -1.512; C -1.088 1.257 -2.020; C -0.431 0.138 -2.577; C 0.960 0.321 -2.413; C 1.163 1.555 -1.754; H -0.285 3.090 -1.045; H -2.154 1.428 -2.011; H -0.907 -0.698 -3.068; H 1.733 -0.349 -2.756; H 2.118 1.992 -1.506"}}, {"species": "NH3", "name": "ammonia", "formula": "H3N", "smiles": "N", "spin": "singlet"}, {"species": "In(NH2)", "name": "amidoindium", "formula": "H2InN", "spin": "singlet", "spins_tried": ["singlet", "triplet"], "starts_relaxed": {"by the learned potential": 22, "by DFT, until clearly higher": 6}, "in_PBE0-D3(BJ)": {"bonds_to_the_centre": [{"ligand": "NH2", "count": 1, "distances_Å": {"In–N": 2.075}, "bond_order": 1.01, "relaxed_force_constant_N_per_m": 231, "ligand's_intrinsic_charge_e": -0.44}], "centre's_charge_e": {"intrinsic": 0.44, "Bader": 0.62}, "dipole_moment_D": 0.14, "highest_filled_level_eV": -6.47, "orbital_gap_eV": 5.05, "zero_point_energy_kJ_per_mol": 59.6, "entropy_at_298_K_J_per_mol_K": 262, "strongest_harmonic_infrared_bands_[cm⁻¹,km/mol]": [[247, 192], [528, 131], [1530, 7], [3545, 1], [3652, 6]], "atoms_Å": "In 0.000 0.000 0.000; N -0.560 0.983 -1.740; H -0.263 0.742 -2.675; H -1.177 1.782 -1.796"}}, {"species": "CpH", "name": "cyclopentadiene", "formula": "C5H6", "smiles": "C1=CCC=C1", "spin": "singlet"}], "run_times": ["search over shapes, conformers and spins, with the learned potential OrbMol-v2, 4 runs (4 to 11 atoms): 11 to 36 s each on 4 vCPUs (AMD EPYC, Intel Xeon).", "PBE0-D3(BJ) relaxations and vibrations, in the DFT code, 4 runs (4 to 11 atoms): 7 to 301 s each on 4 vCPUs (AMD EPYC).", "single points in four functionals, with PBE0's charges and bond orders, in the DFT code, 4 runs (4 to 11 atoms): 15 to 147 s each on 4 vCPUs (AMD EPYC).", "PBE0 single points without and with spin–orbit coupling, in the DFT code, 5 runs (4 to 15 atoms): 3 to 25 s each on 4 vCPUs (AMD EPYC).", "CCSD(T) in a triple-zeta basis, and MP2 in a quadruple-zeta one, in the DFT code, 2 runs (11 to 15 atoms): 46 to 141 s each on 16 vCPUs (AMD EPYC).", "CCSD(T) in a triple-zeta basis, and MP2 in a quadruple-zeta one, in the DFT code, 2 runs (4 atoms): 3 to 11 s each on 4 vCPUs (AMD EPYC).", "CCSD(T) in a triple-zeta basis, and MP2 in a quadruple-zeta one, in the DFT code (11 atoms): 24 s on 8 vCPUs (AMD EPYC).", "search for the saddle point, with the learned potential OrbMol-v2 (15 atoms): 154 s on 4 vCPUs (AMD EPYC).", "PBE0-D3(BJ) saddle search and vibrations, in the DFT code (15 atoms): 119 s on 8 vCPUs (AMD EPYC).", "single points in four functionals, with PBE0's charges and bond orders, in the DFT code (15 atoms): 97 s on 8 vCPUs (AMD EPYC)."]}